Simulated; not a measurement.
{"formula": "La2CuInS5", "space_group": "Cmc2_1", "property": "phonon spectrum", "method": {"name": "harmonic phonons by finite displacements in r²SCAN", "program": "The DFT code for the forces and phonopy 4.13 for the interpolation, with our own scripts for the force constants and sums", "known_error": "In our tests of r²SCAN on insulators without moments, the highest optical frequency at Γ, without any longitudinal shift, was typically 1.3% from the measured one (91 crystals) and the entropy at 298 K 1.2% (62), with nine in ten within about 6 and 4%, but one soft polar mode was 30% too low."}, "notes": ["The force constants are from frozen waves at 6 distinct wavevectors, on a superlattice that is at least 7 Å across.", "The LO–TO splitting is from Born charges and ε∞ found by perturbation theory with r²SCAN.", "The optical frequencies at Γ are without the shift of the longitudinal modes.", "On a superlattice under 10 Å across the displacements may be off by 5% or more, since it has few of the long waves on which they rest.", "The sums over the modes are given whether or not the crystal survives to each temperature, and leave out anharmonicity and thermal expansion.", "An instability between the calculated wavevectors could be missed, as could a weak one to a uniform strain.", "The Debye temperature is that of a Debye spectrum with the same mean frequency, and can lie far from the usual one, which rests on the sound waves.", "The dispersion's lines are in the reciprocal axes of the conventional cell, and run from Γ up to the wave that doubles the primitive cell. A point with * is interpolated, which is least sure for the lowest branches, and can make a real mode imaginary. At ζ = 0 the longitudinal modes have their shift for that direction. On a superlattice under 10 Å across, a low mode with * can be off by half or more, as one was in our test of HfVGe.", "Wavevectors q are in the reciprocal axes of the conventional cell. After ≡ comes the shortest equivalent one.", "The remaining notes are on the crystal's structure and ground state.", "r²SCAN puts Cu's and Ag's filled d levels too high, so such a compound's gap is typically 0.6 to 1.1 eV too narrow, and can close."], "caution": "The crystal's structure or ground state is in some doubt; see the notes after the results.", "structure": {"cell": {"a": 3.96, "b": 16.646, "c": 11.745}, "sites": [["La", "4a", 0, 0.1114, 0], ["La", "4a", 0, 0.1233, 0.3857], ["Cu", "4a", 0, 0.4991, 0.7077], ["In", "4a", 0, 0.1922, 0.6852], ["S", "4a", 0, 0.0423, 0.6334], ["S", "4a", 0, 0.2901, 0.0308], ["S", "4a", 0, 0.3019, 0.3372], ["S", "4a", 0, 0.3532, 0.6877], ["S", "4a", 0, 0.4984, 0.4019]], "relaxed_in": "r²SCAN", "starting_structure": "a calculated one from the Alexandria database"}, "values": {"has_imaginary_modes": false, "highest_frequency_cm-1": 335, "optical_frequencies_at_gamma_cm-1": [56, 56, 57, 60, 63, 64, 72, 74, 77, 80, 86, 93, 102, 103, 107, 116, 119, 127, 130, 151, 154, 159, 162, 167, 170, 185, 188, 193, 195, 199, 210, 213, 213, 218, 219, 220, 225, 232, 233, 245, 247, 258, 267, 276, 283, 292, 295, 296, 299, 313, 319], "highest_longitudinal_frequency_at_gamma_cm-1": 332, "frequencies_at_zone_boundary_cm-1": {"q = (0, 0, 1/2)": [33, 33, 35, 35, 63, 63, 65, 65, 72, 72, 75, 75, 80, 80, 90, 90, 94, 94, 118, 118, 140, 140, 150, 150, 161, 161, 177, 177, 186, 186, 195, 195, 209, 209, 215, 215, 222, 222, 227, 227, 241, 241, 249, 249, 266, 266, 280, 280, 295, 295, 296, 296, 317, 317], "q = (1, 0, 0) ≡ (0, 1, 0)": [38, 45, 46, 49, 60, 61, 66, 70, 73, 77, 80, 84, 87, 88, 88, 91, 95, 100, 107, 120, 133, 134, 140, 142, 161, 163, 167, 171, 175, 176, 181, 192, 207, 207, 217, 218, 219, 221, 225, 232, 238, 243, 259, 264, 268, 273, 280, 283, 285, 295, 296, 304, 317, 335], "q = (1, 0, 1/2) ≡ (0, 1, 1/2)": [51, 51, 54, 54, 57, 57, 65, 65, 71, 71, 85, 85, 87, 87, 89, 89, 100, 100, 116, 116, 121, 121, 147, 147, 163, 163, 172, 172, 177, 177, 181, 181, 207, 207, 216, 216, 222, 222, 227, 227, 241, 241, 265, 265, 275, 275, 276, 276, 291, 291, 296, 296, 328, 328], "q = (1/2, 1/2, 0)": [66, 70, 75, 75, 77, 80, 85, 87, 90, 91, 94, 95, 98, 101, 104, 105, 119, 123, 129, 131, 132, 150, 157, 168, 175, 175, 184, 186, 191, 191, 194, 196, 203, 211, 214, 225, 233, 234, 238, 246, 250, 251, 253, 259, 261, 262, 276, 280, 286, 288, 289, 292, 316, 320], "q = (1/2, 1/2, 1/2)": [68, 68, 74, 74, 80, 80, 86, 86, 93, 93, 93, 93, 100, 100, 104, 104, 117, 117, 130, 130, 146, 146, 162, 162, 174, 174, 187, 187, 190, 190, 199, 199, 211, 211, 220, 220, 225, 225, 240, 240, 254, 254, 258, 258, 261, 261, 278, 278, 288, 288, 289, 289, 318, 318]}, "dispersion_cm-1": {"(ζ, 0, 0)": {"ζ = 0": [0, 0, 0, 56, 56, 57, 60, 64, 65, 72, 74, 77, 80, 86, 93, 102, 103, 107, 116, 119, 127, 130, 151, 154, 159, 167, 170, 180, 185, 188, 195, 199, 200, 210, 213, 213, 219, 219, 225, 231, 233, 245, 247, 258, 267, 276, 283, 291, 292, 295, 297, 299, 313, 319], "ζ = 1/2*": [67, 70, 75, 75, 78, 79, 86, 88, 90, 91, 93, 94, 96, 103, 103, 106, 117, 125, 129, 131, 134, 150, 156, 169, 174, 175, 184, 186, 190, 191, 197, 198, 202, 207, 218, 227, 230, 233, 239, 245, 249, 249, 255, 259, 262, 263, 279, 280, 284, 286, 291, 292, 316, 320], "ζ = 1": [38, 45, 46, 49, 60, 61, 66, 70, 73, 77, 80, 84, 87, 88, 88, 91, 95, 100, 107, 120, 133, 134, 140, 142, 161, 163, 167, 171, 175, 176, 181, 192, 207, 207, 217, 218, 219, 221, 225, 232, 238, 243, 259, 264, 268, 273, 280, 283, 285, 295, 296, 304, 317, 335]}, "(0, ζ, 0)": {"ζ = 0": [0, 0, 0, 56, 56, 57, 60, 63, 64, 72, 74, 77, 80, 86, 93, 102, 104, 107, 116, 119, 128, 130, 152, 154, 159, 162, 167, 170, 185, 193, 195, 199, 210, 213, 213, 217, 218, 220, 225, 231, 232, 243, 247, 258, 266, 270, 277, 283, 295, 296, 296, 299, 313, 332], "ζ = 1/2*": [23, 26, 52, 53, 57, 60, 61, 64, 69, 71, 73, 77, 83, 85, 91, 95, 103, 104, 113, 122, 126, 136, 147, 148, 160, 162, 167, 169, 181, 185, 192, 193, 202, 212, 215, 218, 220, 223, 225, 232, 236, 240, 254, 262, 267, 270, 278, 283, 292, 295, 296, 302, 315, 333], "ζ = 1": [38, 45, 46, 49, 60, 61, 66, 70, 73, 77, 80, 84, 87, 88, 88, 91, 95, 100, 107, 120, 133, 134, 140, 142, 161, 163, 167, 171, 175, 176, 181, 192, 207, 207, 217, 218, 219, 221, 225, 232, 238, 243, 259, 264, 268, 273, 280, 283, 285, 295, 296, 304, 317, 335]}, "(0, 0, ζ)": {"ζ = 0": [0, 0, 0, 56, 56, 57, 60, 63, 64, 72, 74, 80, 82, 86, 93, 103, 103, 107, 116, 119, 127, 134, 151, 154, 159, 162, 167, 182, 188, 193, 193, 199, 206, 213, 213, 217, 219, 220, 225, 231, 233, 245, 247, 252, 265, 267, 276, 284, 292, 295, 296, 300, 315, 319], "ζ = 1/4*": [17, 18, 34, 47, 49, 62, 63, 63, 70, 72, 73, 79, 85, 87, 92, 92, 97, 101, 116, 119, 134, 138, 150, 152, 160, 161, 169, 183, 188, 188, 193, 198, 207, 211, 213, 218, 220, 222, 225, 230, 236, 245, 247, 251, 266, 267, 277, 283, 293, 295, 296, 298, 316, 318], "ζ = 1/2": [33, 33, 35, 35, 63, 63, 65, 65, 72, 72, 75, 75, 80, 80, 90, 90, 94, 94, 118, 118, 140, 140, 150, 150, 161, 161, 177, 177, 186, 186, 195, 195, 209, 209, 215, 215, 222, 222, 227, 227, 241, 241, 249, 249, 266, 266, 280, 280, 295, 295, 296, 296, 317, 317]}}, "density_of_states": {"bin_width_cm-1": 20, "percent_of_modes": [0, 1, 3, 11, 13, 8, 6, 3, 6, 9, 8, 7, 6, 8, 7, 4, 1]}, "mean_frequency_cm-1": 175, "mean_frequency_by_element_cm-1": {"La": 108, "Cu": 121, "In": 111, "S": 225}, "debye_temperature_of_the_mean_frequency_K": 336, "widest_gap_cm-1": 0, "zero_point_energy_meV_per_atom": 32.5, "vibrational_free_energy_meV_per_atom": {"50 K": 32, "100 K": 28, "200 K": 9, "298 K": -20, "600 K": -153, "1000 K": -388}, "vibrational_entropy_J_per_K_mol_atoms": {"50 K": 3.6, "100 K": 11.2, "200 K": 24.2, "298 K": 33.2, "600 K": 50.0, "1000 K": 62.6}, "isochoric_heat_capacity_J_per_K_mol_atoms": {"50 K": 7.1, "100 K": 15.2, "200 K": 21.5, "298 K": 23.3, "600 K": 24.5, "1000 K": 24.8}, "isochoric_specific_heat_at_298_K_J_per_g_K": 0.34, "mean_on_site_force_constant_N_per_m": {"La": 111, "Cu": 71, "In": 101, "S": 103}, "rms_displacement_along_one_axis_at_298_K_Å": {"La": 0.086, "Cu": 0.116, "In": 0.094, "S": 0.09}, "rms_displacement_along_one_axis_at_0_K_Å": {"La": 0.036, "Cu": 0.052, "In": 0.04, "S": 0.052}, "rms_displacement_by_axis_at_298_K_Å": {"La": {"a": 0.075, "b": 0.086, "c": 0.095}, "Cu": {"a": 0.113, "b": 0.126, "c": 0.109}, "In": {"a": 0.097, "b": 0.091, "c": 0.094}, "S": {"a": 0.09, "b": 0.086, "c": 0.093}}}, "ground_state": {"method": "r²SCAN", "program": "dft", "energy_above_hull_meV_per_atom": 40, "magnetic_order": "none"}, "notes_on_the_results": {"notes": ["The zone's boundary is listed only where a wave doubles the cell. The softest mode there has 46% of its kinetic energy on La, 23% on S, 19% on In and 12% on Cu, and moves the atoms mostly along b.", "The spectrum has no gap wider than 6 cm⁻¹.", "The remaining notes are on the crystal's structure and ground state.", "The crystal lies 40 meV per atom above another structure of this formula, one from the Materials Project in space group Pnma."]}, "run_times": {"this_property": ["r²SCAN single point, 145 runs: from 15 s (18 atoms, 160 k-points) to 2.4 min (36 atoms, 80 k-points) on 16 vCPUs, summing to 2.0 h.", "r²SCAN DFPT permittivity and Born charges with their ground state (18 atoms, 120 k-points, further k-points of its own for the field's response): 1.8 min on 16 vCPUs (AMD EPYC).", "phonopy, phonon spectrum and thermal properties from given force constants (18 atoms): 4 s on 4 vCPUs (AMD EPYC).", "phonopy, phonon density of states from given force constants (18 atoms): 2 s on 4 vCPUs (AMD EPYC).", "phonopy, phonon dispersion from given force constants (18 atoms): 2 s on 4 vCPUs (AMD EPYC).", "Together these used 33 vCPU-hours."]}}